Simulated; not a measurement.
{"material": "SnP₃ on SiGe(110)", "family": "metallic compounds on silicon and germanium", "design": {"semiconductor": "SiGe", "face": "(110)", "contact": "SnP3"}, "name": "SnP₃ on SiGe(110)", "semiconductor": "SiGe", "semiconductor_face": "(110)", "contact": "SnP3", "contact_structure": "relaxed from COD 1527463", "contact_space_group": "R-3m", "spin": "none, so any magnetic order is left out", "terminating_element": null, "segregated_element": null, "method": "Periodic cells of alternating semiconductor and contact, each with two interfaces and its own orientation of the contact, which takes the strain. The learned potential PET-MAD chose each cell's endings and arrangement. Our DFT code then relaxed all but the semiconductor's middle in r²SCAN (PAW, 480 eV). A barrier joins r²SCAN's Fermi level to the bulk's HSE06 band edges through the electrostatic potential in that middle, with spin–orbit coupling in the valence edge. It and the interface energy are means of the cell's two interfaces. The interface energy is against the bulk semiconductor and the strained contact, whose strain energy is the learned potential's, at the chemical potentials given, which are in the middle of any range that is left free, and against the pure element for any added atoms. That with no reservoir has each cell at the potentials that favour it least, of those that the two crystals allow. A relaxation has settled once its forces are under 0.12 eV/Å and the next step promises under 0.03 eV, or once they are under 0.35 eV/Å and two steps have gained under 0.03 eV.", "check_against_measurements": {"summary": "This method failed its comparison with measurements on such contacts. Against published barriers of 12 compound contacts on Si and Ge, half of them sputtered nitrides and most with one reading, it was 0.30 eV off (root mean square). The difference between two contacts was 0.36 eV off, which is worse than the 0.26 eV of predicting none, and had the right sign in only 7 of 18 pairs that differ by 0.2 eV or more. Three of the nitrides, including the worst miss, had an amorphous layer at the interface, which the calculation lacks, but it fails without them too. SiGe and interface energies are unchecked. So these values are this method's, and aren't known to be a real contact's.", "properties": {}}, "notes": ["every interface is clean and at 0 K; the search lets the outer 3 to 4 Å of each crystal mix, which for a reactive metal can take up most or all of the contact, as that may be only 11 Å thick", "the search is short and can miss the lowest arrangement, and the barriers have no image lowering or band bending", "the k-mesh is shifted to leave out the zone's centre, so states at a band's very edge aren't sampled; a negative barrier means that the Fermi level lies in the band, and its size is rough", "VASP supplied the band edges' small steps from the k-mesh to the true extrema, and the spin–orbit shift", "SiGe is an ordered crystal, which stands for the alloy with equal parts"], "electron_barrier_eV": 0.55, "hole_barrier_eV": 0.49, "hse06_band_gap_eV": 1.03, "interface_energy_J_per_m2": 0.68, "interface_energy_with_no_reservoir_J_per_m2": 0.69, "values_are": "means over the cells", "cells_without_a_result": 0, "barrier_standard_error_eV": 0.09, "barrier_standard_error_is": "from the difference between a cell's two interfaces", "chemical_potentials_against_the_elements_eV": {"Si": 0.01, "Ge": 0.01, "Sn": -0.13, "P": -0.03}, "cells": [{"contact_face": "(01-12)", "contact_strains_percent": [5.9, -0.7], "area_angstrom2": 43.5, "formula": "Ge25P22Si25Sn8", "electron_barrier_eV": 0.7, "hole_barrier_eV": 0.33, "interface_energy_J_per_m2": 0.56, "rough_electron_barriers_at_the_semiconductors_upper_and_lower_faces_from_the_field_in_its_middle_eV": [0.81, 0.59], "k_mesh": [6, 4, 1], "largest_force_eV_per_angstrom": 0.085, "relaxation_settled": true, "thickest_mixed_layer_angstrom": 0.1, "contact_atoms": 30, "contact_atoms_over_3.6_angstrom_from_the_semiconductors": 23, "structure_from_the_learned_potential": {"lattice_angstrom": [[0.0, 5.545, 0.0], [-7.841, 0.0, 0.0], [-1.808, 1.74, 39.912]], "species": ["P", "P", "P", "P", "P", "Sn", "Sn", "Ge", "P", "Si", "Si", "Ge", "Si", "Ge", "Si", "Ge", "Ge", "Si", "Si", "Si", "Ge", "Ge", "Si", "Si", "Ge", "Ge", "Si", "Si", "Ge", "Ge", "Si", "Si", "Ge", "Ge", "Si", "Si", "Ge", "Ge", "Si", "Si", "Ge", "Ge", "Si", "Si", "Ge", "Ge", "Si", "Si", "Ge", "Ge", "Ge", "Ge", "Si", "Si", "Si", "Si", "Ge", "Ge", "P", "P", "P", "Sn", "Sn", "P", "P", "P", "P", "P", "P", "Sn", "Sn", "P", "P", "P", "P", "P", "P", "Sn", "Sn", "P"], "cartesian_positions_angstrom": [[-4.284, 3.629, -15.501], [-7.826, 3.572, -15.472], [-7.733, 1.382, -15.123], [-4.319, 1.466, -15.092], [-6.021, 1.11, -13.715], [-2.144, 0.881, -13.509], [-5.884, 3.0, -11.98], [-3.659, 4.482, -11.986], [-0.206, 4.381, -11.868], [-1.918, 2.862, -11.694], [-0.027, 5.506, -9.869], [-5.893, 1.369, -9.848], [-3.89, 0.041, -9.852], [-1.936, 1.437, -9.755], [-5.884, 2.749, -7.88], [-3.922, 4.161, -7.888], [-7.829, 4.159, -7.862], [-1.951, 2.79, -7.805], [-3.928, -0.011, -5.899], [0.01, 0.002, -5.893], [-5.874, 1.396, -5.888], [-1.961, 1.376, -5.87], [-1.96, 2.772, -3.921], [-5.881, 2.772, -3.921], [-3.921, 4.158, -3.921], [0.0, 4.158, -3.921], [0.0, 0.0, -1.96], [-3.921, 0.0, -1.96], [-1.96, 1.386, -1.96], [-5.881, 1.386, -1.96], [-5.881, 2.772, 0.0], [-1.96, 2.772, 0.0], [0.0, 4.158, 0.0], [-3.921, 4.158, 0.0], [-3.921, 0.0, 1.96], [0.0, 0.0, 1.96], [-5.881, 1.386, 1.96], [-1.96, 1.386, 1.96], [-1.96, 2.772, 3.921], [-5.881, 2.772, 3.921], [-3.921, 4.158, 3.921], [0.0, 4.158, 3.921], [-0.003, -0.0, 5.888], [-3.924, -0.014, 5.907], [-1.966, 1.384, 5.877], [-5.878, 1.384, 5.877], [-5.889, 2.764, 7.841], [-1.964, 2.764, 7.841], [-3.925, 4.158, 7.901], [-7.845, 4.162, 7.861], [-5.896, 1.378, 9.789], [-1.956, 1.378, 9.789], [-3.927, 5.543, 9.904], [-7.848, 5.505, 9.873], [-5.877, 2.798, 11.726], [-1.981, 2.797, 11.727], [-0.01, 4.187, 11.918], [-3.929, 4.196, 11.934], [-5.695, 1.163, 13.271], [-2.156, 1.16, 13.272], [-3.925, 1.558, 14.585], [-7.844, 1.426, 14.81], [-3.924, 4.357, 14.856], [-0.005, 4.298, 15.08], [-6.13, 4.227, 16.522], [-1.718, 4.23, 16.527], [-1.714, 2.062, 17.018], [-6.136, 2.06, 17.02], [-0.005, 2.021, 18.474], [-3.926, 1.982, 18.663], [-0.009, 4.895, 18.847], [-3.931, 4.87, 19.031], [-2.228, 4.792, 20.489], [-5.631, 4.788, 20.491], [-5.636, 2.598, 20.906], [-2.216, 2.604, 20.911], [-3.926, 2.514, 22.357], [-0.012, 2.517, 22.578], [-3.931, 5.389, 22.778], [-0.028, 5.418, 23.03]]}, "structure_relaxed_in_r2scan": {"lattice_angstrom": [[0.0, 5.545, 0.0], [-7.841, 0.0, 0.0], [-1.824, 1.822, 39.923]], "species": ["P", "P", "P", "P", "P", "Sn", "Sn", "Ge", "P", "Si", "Si", "Ge", "Si", "Ge", "Si", "Ge", "Ge", "Si", "Si", "Si", "Ge", "Ge", "Si", "Si", "Ge", "Ge", "Si", "Si", "Ge", "Ge", "Si", "Si", "Ge", "Ge", "Si", "Si", "Ge", "Ge", "Si", "Si", "Ge", "Ge", "Si", "Si", "Ge", "Ge", "Si", "Si", "Ge", "Ge", "Ge", "Ge", "Si", "Si", "Si", "Si", "Ge", "Ge", "P", "P", "P", "Sn", "Sn", "P", "P", "P", "P", "P", "P", "Sn", "Sn", "P", "P", "P", "P", "P", "P", "Sn", "Sn", "P"], "cartesian_positions_angstrom": [[-4.293, 3.6, -15.496], [-7.788, 3.552, -15.476], [-7.718, 1.36, -15.116], [-4.313, 1.431, -15.091], [-6.013, 1.064, -13.688], [-2.126, 0.859, -13.499], [-5.9, 3.011, -11.99], [-3.659, 4.473, -11.964], [-0.23, 4.391, -11.876], [-1.914, 2.846, -11.696], [-0.04, 5.511, -9.86], [-5.902, 1.385, -9.848], [-3.897, 0.052, -9.835], [-1.944, 1.444, -9.736], [-5.891, 2.76, -7.869], [-3.932, 4.165, -7.882], [-7.831, 4.168, -7.856], [-1.954, 2.802, -7.794], [-3.93, -0.006, -5.896], [0.008, 0.008, -5.889], [-5.877, 1.397, -5.887], [-1.964, 1.381, -5.868], [-1.96, 2.772, -3.921], [-5.881, 2.772, -3.921], [-3.921, 4.158, -3.921], [0.0, 4.158, -3.921], [0.0, 0.0, -1.96], [-3.921, 0.0, -1.96], [-1.96, 1.386, -1.96], [-5.881, 1.386, -1.96], [-5.881, 2.772, 0.0], [-1.96, 2.772, 0.0], [0.0, 4.158, 0.0], [-3.921, 4.158, 0.0], [-3.921, 0.0, 1.96], [0.0, 0.0, 1.96], [-5.881, 1.386, 1.96], [-1.96, 1.386, 1.96], [-1.96, 2.772, 3.921], [-5.881, 2.772, 3.921], [-3.921, 4.158, 3.921], [0.0, 4.158, 3.921], [-0.002, 0.008, 5.886], [-3.922, -0.002, 5.9], [-1.966, 1.39, 5.875], [-5.878, 1.39, 5.875], [-5.887, 2.782, 7.831], [-1.96, 2.782, 7.831], [-3.923, 4.17, 7.886], [-7.844, 4.17, 7.85], [-5.905, 1.398, 9.771], [-1.943, 1.399, 9.772], [-3.924, 5.58, 9.862], [-7.845, 5.511, 9.865], [-5.867, 2.791, 11.744], [-1.982, 2.793, 11.745], [-0.002, 4.179, 11.89], [-3.925, 4.194, 11.854], [-5.687, 1.121, 13.251], [-2.161, 1.123, 13.252], [-3.923, 1.462, 14.61], [-7.844, 1.368, 14.833], [-3.928, 4.27, 14.792], [-0.005, 4.226, 15.096], [-6.113, 4.171, 16.528], [-1.738, 4.17, 16.526], [-1.699, 2.043, 17.077], [-6.154, 2.043, 17.078], [-0.006, 1.998, 18.542], [-3.924, 1.972, 18.684], [-0.012, 4.864, 18.801], [-3.929, 4.859, 19.002], [-2.226, 4.77, 20.471], [-5.632, 4.77, 20.467], [-5.644, 2.618, 20.951], [-2.205, 2.616, 20.95], [-3.923, 2.53, 22.396], [-0.002, 2.546, 22.612], [-3.936, 5.407, 22.758], [-0.033, 5.443, 23.014]]}}, {"contact_face": "(10-11)", "contact_strains_percent": [-0.1, -6.1], "area_angstrom2": 87.0, "formula": "Ge52P53Si52Sn18", "electron_barrier_eV": 0.55, "hole_barrier_eV": 0.49, "interface_energy_J_per_m2": 0.61, "rough_electron_barriers_at_the_semiconductors_upper_and_lower_faces_from_the_field_in_its_middle_eV": [0.61, 0.48], "k_mesh": [4, 2, 1], "largest_force_eV_per_angstrom": 0.113, "relaxation_settled": true, "thickest_mixed_layer_angstrom": 0.0, "contact_atoms": 71, "contact_atoms_over_3.6_angstrom_from_the_semiconductors": 50, "structure_from_the_learned_potential": {"lattice_angstrom": [[-7.841, 0.0, 0.0], [-3.921, -11.089, 0.0], [-1.128, 4.993, 43.42]], "species": ["P", "P", "P", "P", "P", "P", "P", "Sn", "P", "Sn", "Sn", "P", "P", "Sn", "P", "P", "Sn", "Sn", "P", "P", "P", "P", "P", "P", "Si", "Si", "Ge", "Ge", "Ge", "Ge", "Si", "Si", "Ge", "Ge", "Si", "Si", "Si", "Ge", "Si", "Ge", "Si", "Si", "Ge", "Ge", "Si", "Ge", "Si", "Ge", "Si", "Si", "Si", "Si", "Ge", "Ge", "Ge", "Ge", "Si", "Si", "Si", "Si", "Ge", "Ge", "Ge", "Ge", "Si", "Si", "Si", "Si", "Ge", "Ge", "Ge", "Ge", "Si", "Si", "Si", "Si", "Ge", "Ge", "Ge", "Ge", "Si", "Si", "Si", "Si", "Ge", "Ge", "Ge", "Ge", "Si", "Si", "Si", "Si", "Ge", "Ge", "Ge", "Ge", "Si", "Si", "Si", "Si", "Ge", "Ge", "Ge", "Ge", "Ge", "Ge", "Si", "Ge", "Ge", "Si", "Si", "Si", "Si", "Ge", "Si", "Ge", "Ge", "Si", "Ge", "Si", "Ge", "Si", "Si", "Ge", "Ge", "Si", "Si", "Ge", "Sn", "P", "P", "P", "P", "Sn", "P", "Sn", "P", "P", "P", "Sn", "Sn", "Sn", "P", "P", "P", "P", "P", "P", "P", "P", "P", "Sn", "Sn", "Sn", "P", "P", "P", "P", "P", "P", "P", "P", "P", "P", "P", "P", "P", "P", "P", "P", "P", "P", "Sn", "Sn", "Sn"], "cartesian_positions_angstrom": [[-1.916, 0.112, -18.002], [-5.984, -0.412, -17.919], [-9.914, -7.452, -18.063], [-2.067, -4.166, -18.081], [-5.992, -3.723, -17.916], [-7.436, -2.056, -17.764], [-3.524, -5.812, -17.876], [-7.69, -5.741, -17.754], [-7.372, -9.459, -17.618], [-3.602, -1.981, -17.608], [-3.49, -9.458, -16.912], [-5.982, -7.776, -17.303], [-8.178, -6.334, -15.169], [-1.74, -1.841, -15.182], [-6.196, -7.314, -15.103], [-5.942, -1.993, -14.71], [-3.993, -5.667, -14.493], [-8.962, -9.474, -14.392], [-6.292, -9.193, -13.985], [-4.156, -0.92, -13.895], [-7.543, -0.658, -13.915], [-1.874, -3.91, -13.486], [-5.915, -3.912, -13.491], [-7.873, -5.093, -13.421], [-9.738, -8.299, -12.01], [-5.927, -8.188, -11.965], [-3.888, -6.905, -12.015], [-7.774, -1.419, -11.692], [-7.871, -6.79, -11.656], [-3.937, -1.531, -11.647], [-1.892, -2.769, -11.571], [-5.894, -2.866, -11.481], [-5.903, -9.633, -9.971], [-9.765, -9.597, -9.933], [-3.896, -10.974, -9.876], [-7.85, -11.038, -9.857], [-3.89, -5.66, -9.898], [-1.985, -4.206, -9.689], [-7.86, -5.54, -9.654], [-5.842, -4.292, -9.631], [-5.873, -8.347, -7.904], [-9.797, -8.35, -7.863], [-7.834, -1.343, -7.906], [-3.916, -1.335, -7.862], [-1.967, -2.732, -7.816], [-3.905, -6.968, -7.879], [-5.865, -2.742, -7.813], [-7.84, -6.984, -7.776], [-7.837, -5.538, -5.867], [-3.918, -5.557, -5.91], [-3.916, 0.013, -5.879], [-0.0, -0.011, -5.896], [-9.806, -9.714, -5.886], [-5.87, -9.702, -5.906], [-5.872, -4.152, -5.87], [-1.96, -4.152, -5.876], [-5.881, -2.772, -3.921], [-1.96, -2.772, -3.921], [-5.881, -8.317, -3.921], [-9.802, -8.317, -3.921], [-7.841, -6.931, -3.921], [-3.921, -6.931, -3.921], [-3.921, -1.386, -3.921], [-7.841, -1.386, -3.921], [-3.921, 0.0, -1.96], [0.0, 0.0, -1.96], [-3.921, -5.545, -1.96], [-7.841, -5.545, -1.96], [-5.881, -4.158, -1.96], [-1.96, -4.158, -1.96], [-5.881, -9.703, -1.96], [-9.802, -9.703, -1.96], [-5.881, -8.317, 0.0], [-9.802, -8.317, 0.0], [-1.96, -2.772, 0.0], [-5.881, -2.772, 0.0], [-3.921, -1.386, 0.0], [-7.841, -1.386, 0.0], [-3.921, -6.931, 0.0], [-7.841, -6.931, 0.0], [-3.921, -5.545, 1.96], [-7.841, -5.545, 1.96], [0.0, 0.0, 1.96], [-3.921, 0.0, 1.96], [-5.881, -9.703, 1.96], [-9.802, -9.703, 1.96], [-1.96, -4.158, 1.96], [-5.881, -4.158, 1.96], [-1.96, -2.772, 3.921], [-5.881, -2.772, 3.921], [-9.802, -8.317, 3.921], [-5.881, -8.317, 3.921], [-3.921, -6.931, 3.921], [-7.841, -6.931, 3.921], [-7.841, -1.386, 3.921], [-3.921, -1.386, 3.921], [-0.006, 0.003, 5.871], [-3.921, -0.0, 5.89], [-7.845, -5.545, 5.886], [-3.925, -5.558, 5.904], [-1.966, -4.167, 5.884], [-5.878, -4.166, 5.878], [-9.804, -9.704, 5.877], [-5.884, -9.691, 5.899], [-7.842, -1.408, 7.808], [-3.911, -1.405, 7.847], [-9.811, -8.307, 7.829], [-7.863, -6.909, 7.867], [-3.928, -6.921, 7.9], [-5.873, -2.793, 7.844], [-5.904, -8.295, 7.871], [-1.962, -2.796, 7.856], [-0.023, 0.015, 9.729], [-9.793, -9.734, 9.744], [-3.929, -0.005, 9.803], [-5.896, -4.2, 9.803], [-5.897, -9.697, 9.824], [-7.868, -5.548, 9.859], [-1.973, -4.126, 9.867], [-3.896, -5.546, 9.903], [-7.937, -1.377, 11.64], [-5.993, -2.777, 11.708], [-9.622, -8.401, 11.71], [-4.096, -1.366, 11.763], [-3.786, -7.056, 11.8], [-5.842, -8.288, 11.791], [-2.09, -2.696, 11.821], [-7.792, -6.866, 11.853], [-11.637, -10.833, 13.701], [-9.523, -9.45, 13.724], [-4.363, -0.231, 13.873], [-5.875, -9.287, 13.835], [-1.794, -3.564, 13.855], [-5.995, -3.798, 14.126], [-3.512, -6.618, 14.134], [-8.099, -5.831, 14.399], [-3.564, -4.486, 14.732], [-5.479, -7.412, 14.873], [-6.015, -1.315, 14.934], [-9.673, -4.478, 17.028], [-5.512, -8.085, 17.44], [-5.612, -0.866, 17.483], [-1.834, -0.766, 17.521], [-9.657, -8.155, 17.609], [-5.841, -4.469, 17.622], [-7.203, -10.21, 17.715], [-11.111, -9.791, 17.821], [-3.309, -2.372, 17.793], [-3.279, -6.552, 17.9], [-7.283, -2.857, 17.873], [-7.248, -6.139, 17.87], [-9.086, -8.162, 20.294], [-5.165, -4.464, 20.277], [-1.248, -0.777, 20.213], [-4.956, -8.164, 20.295], [-8.925, -4.474, 20.272], [-4.946, -0.738, 20.238], [-11.348, -9.842, 20.05], [-7.45, -6.134, 20.088], [-3.517, -2.426, 20.011], [-3.508, -6.485, 20.106], [-7.441, -2.82, 20.172], [-7.417, -10.168, 19.953], [-10.792, -9.811, 23.281], [-6.816, -6.058, 23.197], [-2.971, -2.479, 23.144], [-2.932, -6.448, 23.294], [-6.893, -2.772, 22.88], [-6.873, -10.196, 23.136], [-9.327, -8.138, 23.079], [-5.421, -4.356, 22.922], [-1.518, -0.794, 22.919], [-5.207, -8.145, 22.976], [-1.248, -4.431, 22.998], [-5.266, -0.775, 22.909]]}, "structure_relaxed_in_r2scan": {"lattice_angstrom": [[-7.841, 0.0, 0.0], [-3.921, -11.089, 0.0], [-0.991, 5.044, 43.562]], "species": ["P", "P", "P", "P", "P", "P", "P", "Sn", "P", "Sn", "Sn", "P", "P", "Sn", "P", "P", "Sn", "Sn", "P", "P", "P", "P", "P", "P", "Si", "Si", "Ge", "Ge", "Ge", "Ge", "Si", "Si", "Ge", "Ge", "Si", "Si", "Si", "Ge", "Si", "Ge", "Si", "Si", "Ge", "Ge", "Si", "Ge", "Si", "Ge", "Si", "Si", "Si", "Si", "Ge", "Ge", "Ge", "Ge", "Si", "Si", "Si", "Si", "Ge", "Ge", "Ge", "Ge", "Si", "Si", "Si", "Si", "Ge", "Ge", "Ge", "Ge", "Si", "Si", "Si", "Si", "Ge", "Ge", "Ge", "Ge", "Si", "Si", "Si", "Si", "Ge", "Ge", "Ge", "Ge", "Si", "Si", "Si", "Si", "Ge", "Ge", "Ge", "Ge", "Si", "Si", "Si", "Si", "Ge", "Ge", "Ge", "Ge", "Ge", "Ge", "Si", "Ge", "Ge", "Si", "Si", "Si", "Si", "Ge", "Si", "Ge", "Ge", "Si", "Ge", "Si", "Ge", "Si", "Si", "Ge", "Ge", "Si", "Si", "Ge", "Sn", "P", "P", "P", "P", "Sn", "P", "Sn", "P", "P", "P", "Sn", "Sn", "Sn", "P", "P", "P", "P", "P", "P", "P", "P", "P", "Sn", "Sn", "Sn", "P", "P", "P", "P", "P", "P", "P", "P", "P", "P", "P", "P", "P", "P", "P", "P", "P", "P", "Sn", "Sn", "Sn"], "cartesian_positions_angstrom": [[-2.036, 0.005, -18.161], [-6.094, -0.391, -18.049], [-9.973, -7.494, -18.193], [-2.112, -4.194, -18.172], [-6.069, -3.766, -18.044], [-7.487, -2.083, -17.847], [-3.554, -5.838, -17.919], [-7.717, -5.818, -17.778], [-7.411, -9.473, -17.885], [-3.677, -2.027, -17.564], [-3.677, -9.458, -17.059], [-5.982, -7.828, -18.162], [-7.998, -6.473, -15.198], [-1.789, -1.791, -15.13], [-6.083, -7.509, -15.108], [-5.929, -2.029, -14.706], [-4.11, -5.786, -14.466], [-8.946, -9.437, -14.344], [-6.298, -9.267, -13.805], [-4.16, -0.94, -13.884], [-7.504, -0.657, -13.915], [-1.877, -3.91, -13.522], [-5.895, -3.923, -13.478], [-7.865, -5.086, -13.496], [-9.746, -8.282, -11.972], [-5.937, -8.189, -11.868], [-3.904, -6.901, -11.947], [-7.753, -1.391, -11.682], [-7.868, -6.768, -11.664], [-3.908, -1.539, -11.634], [-1.853, -2.781, -11.592], [-5.88, -2.855, -11.478], [-5.892, -9.632, -9.901], [-9.741, -9.585, -9.906], [-3.875, -10.959, -9.848], [-7.833, -11.041, -9.829], [-3.881, -5.641, -9.865], [-1.974, -4.186, -9.687], [-7.852, -5.515, -9.66], [-5.834, -4.272, -9.621], [-5.863, -8.334, -7.866], [-9.783, -8.335, -7.85], [-7.825, -1.336, -7.895], [-3.914, -1.334, -7.846], [-1.962, -2.722, -7.812], [-3.896, -6.956, -7.859], [-5.858, -2.736, -7.798], [-7.83, -6.969, -7.783], [-7.834, -5.535, -5.867], [-3.912, -5.548, -5.899], [-3.912, 0.016, -5.87], [0.009, -0.004, -5.888], [-9.798, -9.706, -5.882], [-5.866, -9.701, -5.889], [-5.871, -4.15, -5.866], [-1.955, -4.145, -5.877], [-5.881, -2.772, -3.921], [-1.96, -2.772, -3.921], [-5.881, -8.317, -3.921], [-9.802, -8.317, -3.921], [-7.841, -6.931, -3.921], [-3.921, -6.931, -3.921], [-3.921, -1.386, -3.921], [-7.841, -1.386, -3.921], [-3.921, 0.0, -1.96], [0.0, 0.0, -1.96], [-3.921, -5.545, -1.96], [-7.841, -5.545, -1.96], [-5.881, -4.158, -1.96], [-1.96, -4.158, -1.96], [-5.881, -9.703, -1.96], [-9.802, -9.703, -1.96], [-5.881, -8.317, 0.0], [-9.802, -8.317, 0.0], [-1.96, -2.772, 0.0], [-5.881, -2.772, 0.0], [-3.921, -1.386, 0.0], [-7.841, -1.386, 0.0], [-3.921, -6.931, 0.0], [-7.841, -6.931, 0.0], [-3.921, -5.545, 1.96], [-7.841, -5.545, 1.96], [0.0, 0.0, 1.96], [-3.921, 0.0, 1.96], [-5.881, -9.703, 1.96], [-9.802, -9.703, 1.96], [-1.96, -4.158, 1.96], [-5.881, -4.158, 1.96], [-1.96, -2.772, 3.921], [-5.881, -2.772, 3.921], [-9.802, -8.317, 3.921], [-5.881, -8.317, 3.921], [-3.921, -6.931, 3.921], [-7.841, -6.931, 3.921], [-7.841, -1.386, 3.921], [-3.921, -1.386, 3.921], [-0.004, 0.003, 5.868], [-3.918, -0.0, 5.888], [-7.842, -5.543, 5.882], [-3.923, -5.551, 5.895], [-1.964, -4.165, 5.878], [-5.878, -4.161, 5.876], [-9.803, -9.703, 5.876], [-5.884, -9.69, 5.898], [-7.84, -1.407, 7.801], [-3.908, -1.404, 7.842], [-9.806, -8.305, 7.825], [-7.86, -6.907, 7.857], [-3.924, -6.923, 7.88], [-5.869, -2.788, 7.839], [-5.898, -8.292, 7.866], [-1.958, -2.793, 7.844], [-0.019, 0.02, 9.712], [-9.796, -9.722, 9.743], [-3.929, 0.008, 9.78], [-5.892, -4.197, 9.788], [-5.895, -9.697, 9.815], [-7.858, -5.546, 9.841], [-1.974, -4.132, 9.843], [-3.9, -5.543, 9.868], [-7.934, -1.389, 11.608], [-5.969, -2.768, 11.683], [-9.638, -8.382, 11.702], [-4.086, -1.343, 11.739], [-3.813, -7.044, 11.779], [-5.843, -8.316, 11.788], [-2.09, -2.708, 11.792], [-7.787, -6.869, 11.834], [-11.629, -10.832, 13.653], [-9.518, -9.432, 13.729], [-4.359, -0.228, 13.863], [-5.883, -9.302, 13.858], [-1.794, -3.566, 13.827], [-6.038, -3.784, 14.088], [-3.537, -6.587, 14.11], [-8.14, -5.834, 14.381], [-3.597, -4.456, 14.683], [-5.493, -7.423, 14.861], [-6.018, -1.299, 14.919], [-9.755, -4.511, 16.95], [-5.553, -8.079, 17.419], [-5.63, -0.854, 17.482], [-1.878, -0.756, 17.452], [-9.682, -8.162, 17.567], [-5.879, -4.485, 17.595], [-7.236, -10.199, 17.751], [-11.115, -9.797, 17.85], [-3.323, -2.362, 17.789], [-3.315, -6.572, 17.912], [-7.304, -2.826, 17.854], [-7.27, -6.148, 17.896], [-9.083, -8.15, 20.325], [-5.182, -4.444, 20.287], [-1.256, -0.77, 20.214], [-4.938, -8.17, 20.34], [-8.901, -4.488, 20.309], [-4.925, -0.727, 20.301], [-11.342, -9.84, 20.061], [-7.428, -6.13, 20.106], [-3.514, -2.419, 20.008], [-3.526, -6.488, 20.117], [-7.477, -2.813, 20.055], [-7.413, -10.167, 19.99], [-10.753, -9.812, 23.311], [-6.758, -6.067, 23.195], [-2.918, -2.467, 23.157], [-2.905, -6.47, 23.318], [-6.823, -2.778, 23.153], [-6.808, -10.192, 23.188], [-9.309, -8.149, 23.088], [-5.337, -4.399, 22.941], [-1.488, -0.791, 22.903], [-5.155, -8.142, 23.015], [-1.226, -4.474, 22.99], [-5.19, -0.746, 22.989]]}}, {"contact_face": "(11-23)", "contact_strains_percent": [2.2, -3.5], "area_angstrom2": 65.2, "formula": "Ge40P30Si39Sn10", "electron_barrier_eV": 0.38, "hole_barrier_eV": 0.65, "interface_energy_J_per_m2": 0.86, "rough_electron_barriers_at_the_semiconductors_upper_and_lower_faces_from_the_field_in_its_middle_eV": [0.13, 0.64], "k_mesh": [6, 2, 1], "largest_force_eV_per_angstrom": 0.063, "relaxation_settled": true, "thickest_mixed_layer_angstrom": 0.1, "contact_atoms": 40, "contact_atoms_over_3.6_angstrom_from_the_semiconductors": 27, "structure_from_the_learned_potential": {"lattice_angstrom": [[0.0, 5.545, 0.0], [-11.762, 0.0, 0.0], [3.431, 2.991, 38.992]], "species": ["P", "P", "P", "Sn", "P", "P", "Sn", "P", "Sn", "P", "P", "Ge", "P", "Ge", "Ge", "Si", "Si", "Ge", "Si", "Si", "Si", "Ge", "Ge", "Ge", "Si", "Si", "Si", "Ge", "Ge", "Si", "Ge", "Si", "Si", "Si", "Ge", "Ge", "Ge", "Si", "Si", "Si", "Ge", "Ge", "Ge", "Si", "Si", "Si", "Ge", "Ge", "Ge", "Si", "Si", "Si", "Ge", "Ge", "Ge", "Si", "Si", "Si", "Ge", "Ge", "Ge", "Si", "Si", "Si", "Ge", "Ge", "Ge", "Si", "Si", "Si", "Ge", "Ge", "Ge", "Ge", "Ge", "Ge", "Si", "Si", "Si", "Ge", "Si", "Si", "Ge", "Si", "Ge", "Si", "Ge", "Ge", "Si", "Ge", "Si", "P", "P", "P", "Sn", "P", "Sn", "P", "P", "P", "P", "Sn", "P", "P", "Sn", "P", "P", "P", "P", "Sn", "P", "P", "Sn", "P", "P", "P", "P", "Sn", "P"], "cartesian_positions_angstrom": [[-11.092, 3.025, -16.165], [-5.154, 2.58, -16.862], [-5.212, 0.353, -16.615], [-11.266, 0.109, -16.353], [-3.245, 0.107, -15.638], [-9.039, 3.062, -15.516], [-2.886, 3.076, -15.302], [-8.926, 0.932, -15.061], [-6.71, 5.358, -14.305], [-0.163, 0.283, -13.531], [-5.427, 1.973, -13.655], [-3.441, 0.799, -13.142], [-9.858, 0.799, -13.088], [-0.082, 4.046, -11.97], [-7.858, 4.23, -11.916], [-2.085, 2.602, -11.936], [-9.797, 2.737, -11.861], [-3.834, 4.253, -11.682], [-5.836, 2.908, -11.683], [-0.011, 5.464, -9.917], [-7.857, 5.553, -9.883], [-9.829, 1.394, -9.839], [-1.914, 1.402, -9.83], [-5.866, 1.396, -9.8], [-3.878, 0.041, -9.722], [-9.809, 2.764, -7.866], [-1.928, 2.778, -7.861], [-11.747, 4.176, -7.871], [-7.85, 4.172, -7.886], [-5.894, 2.776, -7.841], [-3.91, 4.142, -7.813], [0.007, 0.001, -5.892], [-7.847, -0.006, -5.897], [-3.916, 0.004, -5.873], [-1.949, 1.39, -5.891], [-9.797, 1.394, -5.888], [-5.886, 1.384, -5.882], [-9.802, 2.772, -3.921], [-5.881, 2.772, -3.921], [-1.96, 2.772, -3.921], [0.0, 4.158, -3.921], [-7.841, 4.158, -3.921], [-3.921, 4.158, -3.921], [-7.841, 0.0, -1.96], [-3.921, 0.0, -1.96], [0.0, 0.0, -1.96], [-9.802, 1.386, -1.96], [-5.881, 1.386, -1.96], [-1.96, 1.386, -1.96], [-5.881, 2.772, 0.0], [-1.96, 2.772, 0.0], [-9.802, 2.772, 0.0], [-7.841, 4.158, 0.0], [-3.921, 4.158, 0.0], [0.0, 4.158, 0.0], [-3.921, 0.0, 1.96], [0.0, 0.0, 1.96], [-7.841, 0.0, 1.96], [-5.881, 1.386, 1.96], [-1.96, 1.386, 1.96], [-9.802, 1.386, 1.96], [-1.96, 2.772, 3.921], [-9.802, 2.772, 3.921], [-5.881, 2.772, 3.921], [-3.921, 4.158, 3.921], [0.0, 4.158, 3.921], [-7.841, 4.158, 3.921], [-0.006, 0.002, 5.875], [-7.842, 0.002, 5.876], [-3.924, -0.005, 5.902], [-1.963, 1.387, 5.884], [-9.804, 1.385, 5.894], [-5.88, 1.386, 5.878], [-7.854, 4.157, 7.831], [-11.758, 4.166, 7.836], [-3.92, 4.14, 7.873], [-5.882, 2.758, 7.85], [-1.965, 2.768, 7.852], [-9.808, 2.784, 7.858], [-5.877, 1.272, 9.744], [-11.735, 0.079, 9.746], [-7.906, 5.581, 9.763], [-1.985, 1.337, 9.786], [-3.909, 5.463, 9.892], [-9.809, 1.497, 9.895], [-5.939, 2.701, 11.618], [-7.827, 4.165, 11.655], [-11.768, 4.237, 11.651], [-1.873, 2.75, 11.698], [-3.932, 3.983, 11.825], [-9.805, 2.843, 11.97], [-1.139, 1.788, 13.648], [-6.294, 2.027, 13.726], [-0.748, 5.162, 13.703], [-6.83, 5.105, 13.945], [-4.286, 4.662, 14.098], [-10.272, 2.277, 14.589], [-4.534, 2.642, 14.928], [-10.502, 5.1, 14.927], [-2.445, 2.053, 15.397], [-8.147, 4.968, 16.111], [-2.25, 5.025, 16.151], [-8.131, 2.794, 16.358], [-11.427, 5.005, 16.954], [-5.669, 2.609, 17.48], [-11.346, 2.805, 17.317], [-5.493, 5.459, 17.745], [-9.312, 2.692, 18.246], [-3.416, 5.337, 18.593], [-9.095, 5.589, 18.71], [-3.334, 3.137, 18.913], [-6.601, 5.379, 19.705], [-0.793, 2.807, 19.758], [-6.576, 3.191, 20.13], [-0.656, 0.129, 20.178], [-4.46, 3.022, 20.827], [-10.378, 5.571, 21.104], [-4.295, 0.383, 21.209], [-10.284, 3.389, 21.544]]}, "structure_relaxed_in_r2scan": {"lattice_angstrom": [[0.0, 5.545, 0.0], [-11.762, 0.0, 0.0], [3.426, 3.114, 38.893]], "species": ["P", "P", "P", "Sn", "P", "P", "Sn", "P", "Sn", "P", "P", "Ge", "P", "Ge", "Ge", "Si", "Si", "Ge", "Si", "Si", "Si", "Ge", "Ge", "Ge", "Si", "Si", "Si", "Ge", "Ge", "Si", "Ge", "Si", "Si", "Si", "Ge", "Ge", "Ge", "Si", "Si", "Si", "Ge", "Ge", "Ge", "Si", "Si", "Si", "Ge", "Ge", "Ge", "Si", "Si", "Si", "Ge", "Ge", "Ge", "Si", "Si", "Si", "Ge", "Ge", "Ge", "Si", "Si", "Si", "Ge", "Ge", "Ge", "Si", "Si", "Si", "Ge", "Ge", "Ge", "Ge", "Ge", "Ge", "Si", "Si", "Si", "Ge", "Si", "Si", "Ge", "Si", "Ge", "Si", "Ge", "Ge", "Si", "Ge", "Si", "P", "P", "P", "Sn", "P", "Sn", "P", "P", "P", "P", "Sn", "P", "P", "Sn", "P", "P", "P", "P", "Sn", "P", "P", "Sn", "P", "P", "P", "P", "Sn", "P"], "cartesian_positions_angstrom": [[-11.129, 3.087, -16.018], [-5.256, 2.609, -16.915], [-5.237, 0.42, -16.534], [-11.251, 0.15, -16.189], [-3.233, 0.253, -15.521], [-9.059, 3.104, -15.437], [-3.249, 3.142, -15.176], [-8.901, 0.973, -14.98], [-6.713, 5.266, -14.259], [-0.188, 0.443, -13.387], [-5.432, 1.91, -13.602], [-3.467, 0.75, -13.067], [-9.823, 0.805, -13.006], [-0.088, 4.086, -11.944], [-7.854, 4.233, -11.861], [-2.026, 2.546, -11.925], [-9.798, 2.767, -11.818], [-3.792, 4.202, -11.65], [-5.82, 2.926, -11.658], [-0.01, 5.458, -9.874], [-7.864, 5.561, -9.845], [-9.836, 1.402, -9.813], [-1.913, 1.383, -9.796], [-5.859, 1.383, -9.796], [-3.872, 0.025, -9.698], [-9.809, 2.769, -7.839], [-1.926, 2.78, -7.842], [-11.746, 4.172, -7.842], [-7.845, 4.168, -7.87], [-5.889, 2.771, -7.838], [-3.912, 4.133, -7.797], [0.01, 0.007, -5.881], [-7.843, -0.007, -5.888], [-3.916, 0.003, -5.867], [-1.952, 1.386, -5.885], [-9.793, 1.389, -5.878], [-5.886, 1.382, -5.879], [-9.802, 2.772, -3.921], [-5.881, 2.772, -3.921], [-1.96, 2.772, -3.921], [0.0, 4.158, -3.921], [-7.841, 4.158, -3.921], [-3.921, 4.158, -3.921], [-7.841, 0.0, -1.96], [-3.921, 0.0, -1.96], [0.0, 0.0, -1.96], [-9.802, 1.386, -1.96], [-5.881, 1.386, -1.96], [-1.96, 1.386, -1.96], [-5.881, 2.772, 0.0], [-1.96, 2.772, 0.0], [-9.802, 2.772, 0.0], [-7.841, 4.158, 0.0], [-3.921, 4.158, 0.0], [0.0, 4.158, 0.0], [-3.921, 0.0, 1.96], [0.0, 0.0, 1.96], [-7.841, 0.0, 1.96], [-5.881, 1.386, 1.96], [-1.96, 1.386, 1.96], [-9.802, 1.386, 1.96], [-1.96, 2.772, 3.921], [-9.802, 2.772, 3.921], [-5.881, 2.772, 3.921], [-3.921, 4.158, 3.921], [0.0, 4.158, 3.921], [-7.841, 4.158, 3.921], [0.0, -0.005, 5.869], [-7.836, -0.003, 5.869], [-3.919, -0.009, 5.898], [-1.958, 1.381, 5.882], [-9.801, 1.38, 5.891], [-5.877, 1.383, 5.877], [-7.848, 4.148, 7.817], [-11.75, 4.155, 7.823], [-3.913, 4.126, 7.862], [-5.877, 2.751, 7.845], [-1.955, 2.758, 7.849], [-9.798, 2.775, 7.851], [-5.873, 1.265, 9.741], [-11.716, 0.063, 9.725], [-7.891, 5.56, 9.742], [-1.968, 1.326, 9.784], [-3.901, 5.462, 9.861], [-9.79, 1.482, 9.88], [-5.93, 2.683, 11.615], [-7.819, 4.148, 11.629], [-11.717, 4.201, 11.614], [-1.853, 2.749, 11.686], [-3.926, 3.967, 11.786], [-9.773, 2.792, 11.962], [-1.155, 1.748, 13.639], [-6.318, 2.046, 13.744], [-0.713, 5.139, 13.655], [-6.817, 5.088, 13.902], [-4.266, 4.621, 14.06], [-10.334, 2.335, 14.626], [-4.524, 2.641, 14.929], [-10.492, 5.173, 14.929], [-2.426, 2.037, 15.41], [-8.14, 5.076, 16.075], [-2.267, 4.987, 16.141], [-8.133, 2.928, 16.414], [-11.46, 5.147, 16.961], [-5.682, 2.683, 17.537], [-11.329, 2.981, 17.431], [-5.577, 5.514, 17.739], [-9.281, 2.885, 18.329], [-3.473, 5.464, 18.535], [-9.147, 5.742, 18.683], [-3.329, 3.308, 18.969], [-6.686, 5.496, 19.711], [-0.786, 2.952, 19.806], [-6.591, 3.348, 20.208], [-0.644, 0.265, 20.112], [-4.436, 3.226, 20.898], [-10.375, 5.714, 21.085], [-4.381, 0.584, 21.153], [-10.248, 3.55, 21.542]]}}], "run_times": ["structure search with the learned potential PET-MAD, 3 runs (80 to 175 atoms): 393 to 843 s each on 16 vCPUs (AMD EPYC).", "r²SCAN relaxation in our DFT code, 3 runs (80 to 175 atoms): 39 to 559 s each on 16 vCPUs (AMD EPYC, Intel Xeon).", "r²SCAN single point in our DFT code (80 atoms): 363 s on 16 vCPUs (Intel Xeon).", "r²SCAN single point in our DFT code, 2 runs (119 to 175 atoms): 171 to 236 s each on 16 vCPUs (Intel Xeon)."]}